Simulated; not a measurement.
{"formula": "CaCu6In6", "space_group": "Immm", "property": "electric field gradients and quadrupole couplings", "method": {"name": "r²SCAN", "program": "dft", "known_error": "In our tests on 74 crystals, 83 quadrupole couplings of various elements lay typically 10% from the measured ones, and within 25% four times in five, though small ones can be far off."}, "notes": ["The gradients are for atoms at rest. Vzz is the tensor's principal value of largest size. A coupling is the size of eQVzz/h, for the isotope's tabulated quadrupole moment Q (Stone, IAEA, INDC(NDS)-0833, 2021). A site's number counts its element's sites in the structure's order.", "Spin–orbit coupling is left out, which can move the gradients at and beside In. In our tests it moved some heavy elements' by next to nothing, and Bi's in Bi₂Se₃ by over half."], "caution": "Some of these results are doubtful; see the notes after them.", "values": {"sites": {"Ca": {"Vzz_1e21_V_per_m2": -0.32, "asymmetry": 0.45, "isotope": "43Ca", "quadrupole_coupling_size_MHz": 0.314, "highest_NQR_line_MHz": 0.066}, "Cu1": {"Vzz_1e21_V_per_m2": 2.01, "asymmetry": 0.61, "Vzz_axis": "along b", "isotope": "63Cu", "quadrupole_coupling_size_MHz": 10.7, "highest_NQR_line_MHz": 5.68}, "Cu2": {"Vzz_1e21_V_per_m2": 1.82, "asymmetry": 0.59, "Vzz_axis": "at 82° to its shortest bond (to Cu)", "isotope": "63Cu", "quadrupole_coupling_size_MHz": 9.68, "highest_NQR_line_MHz": 5.12}, "In1": {"Vzz_1e21_V_per_m2": -3.88, "asymmetry": 0.9, "isotope": "115In", "quadrupole_coupling_size_MHz": 72.3, "highest_NQR_line_MHz": 11.2}, "In2": {"Vzz_1e21_V_per_m2": 9.81, "asymmetry": 0.48, "isotope": "115In", "quadrupole_coupling_size_MHz": 183, "highest_NQR_line_MHz": 29.9}, "In3": {"Vzz_1e21_V_per_m2": 11.1, "asymmetry": 0.8, "isotope": "115In", "quadrupole_coupling_size_MHz": 208, "highest_NQR_line_MHz": 32.7}}}, "structure": {"cell": {"a": 5.391, "b": 9.16, "c": 9.232}, "sites": [["Ca", "2a", 0, 0, 0], ["Cu", "4h", 0, 0.2619, 0.5], ["Cu", "8k", 0.25, 0.25, 0.25], ["In", "4g", 0, 0.3372, 0], ["In", "4i", 0, 0, 0.3419], ["In", "4j", 0.5, 0, 0.1824]], "relaxed_in": "r²SCAN", "starting_structure": "a calculated one from the Materials Project"}, "ground_state": {"method": "r²SCAN", "program": "dft", "energy_above_hull_meV_per_atom": 15, "magnetic_order": "none"}, "notes_on_the_results": {"notes": ["By Löwdin's projections, Cu1's d orbitals hold 9.76 electrons, and dxy + dx²−y² − (dxz + dyz)/2 − dz² is +0.01, with z along the axis of Vzz; Cu2's d orbitals hold 9.76 electrons, and dxy + dx²−y² − (dxz + dyz)/2 − dz² is +0.02, with z along the axis of Vzz. These counts move charge from anions to cations, so they compare only between sites with like neighbours, and to about 0.03 electron. A positive imbalance makes Vzz more positive, but uneven p orbitals, which aren't counted, often outweigh it.", "At Ca, In1, In2 and In3, a coarser mesh of k-points may change the gradient by up to a quarter, or by 0.04 × 10²¹ V/m² where it is small.", "Where the asymmetry is near 1, Vzz's sign and axis say little."]}, "run_times": {"this_property": ["r²SCAN single point with electric field gradients, 2 runs (13 atoms): 12 s (384 k-points) and 22 s (864 k-points) on 16 vCPUs (AMD EPYC).", "r²SCAN single point (13 atoms, 384 k-points): 18 s on 16 vCPUs (AMD EPYC).", "Together these used 14 vCPU-minutes."]}}